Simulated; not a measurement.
{"formula": "FrIrCl6", "space_group": "R-3m", "property": "orbital make-up of the electronic states", "method": {"name": "r²SCAN+rVV10, with Löwdin's projections of the states", "program": "our DFT code", "known_error": "In our tests on 61 crystals, our DFT code and VASP agreed within 0.05 eV on a centre and 1 point on a share nine times in ten, but another choice of orbitals often changes a share by 10 to 60% of itself, and typically moves a centre by 0.1 eV, or by 0.3 for an early metal's d and 0.7 for a metal's p."}, "notes": ["Our DFT code projects the states on free atoms' orbitals, made orthogonal by Löwdin's method, and our own script averages over energy, so counts and shares are approximate.", "A shell's centre is the mean energy of the middle 80% of its filled states, over all its element's atoms, and its marks are the means around their 10% and 90% points. Its count includes its share of the bonds, so a formally empty shell has one too.", "Energies are from the Fermi level, and states are counted down to −12 eV, or −17 for Cl 3p. A shell may have gaps between its marks, so its centre is a mean and needn't be a level. Weight in a distant band can pull a mark far out, and the centre too.", "Densities of states are of both spins, and are converged to about 5%, except beside narrow peaks and in dips. Those at the Fermi level are averaged over about 0.1 eV, so beside a steep edge they take in its tail.", "The empty d shell of Fr isn't projected on, though those of Ca, Sr and Ba are. So the other atoms' figures take in part of that weight, and can read up to about a fifth higher than they would beside one of those three.", "The rest of the states lies in shells that aren't named, such as most elements' outer s, or in no orbital, as between the atoms. Most metals' empty p shells aren't projected on, so their neighbours' counts and shares take in part of that weight.", "These states are calculated without spin–orbit coupling, which would split Ir 5d.", "The remaining notes are on the crystal's structure and ground state.", "Nearly all the compounds of Fr from which the hull is built are copies of like elements' compounds, so a missing competing phase is likelier than usual.", "Without a U, r²SCAN+rVV10 can turn an insulating oxide or halide with moments into a metal.", "The magnetic orders were compared without spin–orbit coupling, which is strong on Ir, and can change which is lowest.", "r²SCAN+rVV10 can give a metal moments that are too large, or that the real one lacks, and can choose the wrong order."], "caution": "The crystal's structure or ground state is in some doubt; see the notes after the results.", "structure": {"cell": {"a": 6.703, "c": 18.034}, "sites": [["Fr", "3a", 0, 0, 0], ["Ir", "3b", 0, 0, 0.5], ["Cl", "18h", 0.1625, 0.8375, 0.427]], "relaxed_in": "r²SCAN+rVV10", "starting_structure": "a guess, made by putting other elements into another crystal's structure, with its cell estimated from like compounds, by learned potentials and a fit to DFT's volumes"}, "values": {"filled_shells": {"Ir 5d": {"electrons_per_atom": 6.9, "centre_eV": -3.88, "lower_mark_eV": -5.4, "upper_mark_eV": -0.4}, "Cl 3p": {"electrons_per_atom": 5.3, "centre_eV": -2.28, "lower_mark_eV": -5.0, "upper_mark_eV": -0.7}}, "states_at_the_fermi_level_per_eV_per_atom": 0.53, "mean_states_per_eV_per_atom_in_ranges_from_the_fermi_level": {"−1.5 to 0 eV": 1.16, "−0.3 to 0 eV": 0.41, "0 to 0.3 eV": 0.6, "0 to 1.5 eV": 0.17}, "shares_at_the_fermi_level_percent": {"Cl 3p": 50, "Ir 5d": 48, "the rest": 2}, "states_at_the_fermi_level_per_eV_per_atom_of_its_element": {"Ir 5d": 2.05, "Cl 3p": 0.35}}, "ground_state": {"method": "r²SCAN+rVV10", "program": "our DFT code", "energy_above_hull_meV_per_atom": 33, "magnetic_order": "ferromagnetic"}, "notes_on_the_results": {"notes": ["Within 1.5 eV of the Fermi level the density of states, per eV and atom and averaged over about 0.1 eV, is highest (1.66) at −1.30 eV. It stays above half of that from −2.12 to −0.43 eV, which reaches beyond those 1.5 eV. Within 1.5 eV of the Fermi level it is lowest (0.000) at +1.35 eV.", "The remaining notes are on the crystal's structure and ground state.", "The Ir ions lie on a symmetry axis and, by a rough count from the net moment, may have their d level partly filled. Uniform strains that split it led to no clearly lower state, but no run started from a Jahn–Teller distortion that alternates from ion to ion. So r²SCAN+rVV10 could have missed a gap that needs such a distortion, or an order of the orbitals or charges.", "Spin–orbit coupling takes the ground state's density of states at the Fermi level from 0.53 to 0.39 per eV per atom.", "By the formula's charges, its Ir has four 5d electrons, and in an octahedron spin–orbit coupling usually leaves such an ion with no moment (J = 0). So the real crystal may well have no moments on Ir, and no order of them. In our tests K₂OsBr₆ and Ba₂YIrO₆ kept their moments even with the coupling, though both are really non-magnetic (Warzanowski et al., doi:10.1103/PhysRevB.108.125120, 2023; and Hammerath et al., arXiv:1707.06027, 2017)."]}, "run_times": {"this_property": ["Our DFT code, r²SCAN+rVV10 single point with density of states (8 atoms, 7×7×7 k-mesh, 12×12×12 k-mesh for the density of states, spin-polarised): 69 s on 16 vCPUs (Intel Xeon)."]}}